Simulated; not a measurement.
{"formula": "BaSrPd2As2", "space_group": "P-3m1", "property": "orbital make-up of the electronic states", "method": {"name": "r²SCAN+rVV10, with Löwdin's projections of the states", "program": "our DFT code", "known_error": "In our tests on 61 crystals, our DFT code and VASP agreed within 0.05 eV on a centre and 1 point on a share nine times in ten, but another choice of orbitals often changes a share by 10 to 60% of itself, and typically moves a centre by 0.1 eV, or by 0.3 for an early metal's d and 0.7 for a metal's p."}, "notes": ["Our DFT code projects the states on free atoms' orbitals, made orthogonal by Löwdin's method, and our own script averages over energy, so counts and shares are approximate.", "A shell's centre is the mean energy of the middle 80% of its filled states, over all its element's atoms, and its marks are the means around their 10% and 90% points. Its count includes its share of the bonds, so a formally empty shell has one too.", "Energies are from the Fermi level, and states are counted down to −12 eV, or −17 for Ba 5p, As 4s and As 4p. A shell may have gaps between its marks, so its centre is a mean and needn't be a level. Weight in a distant band can pull a mark far out, and the centre too.", "Densities of states are of both spins, and are converged to about 5%, except beside narrow peaks and in dips. Those at the Fermi level are averaged over about 0.1 eV, so beside a steep edge they take in its tail.", "The rest of the states lies in shells that aren't named, such as most elements' outer s, or in no orbital, as between the atoms. Most metals' empty p shells aren't projected on, so their neighbours' counts and shares take in part of that weight.", "The empty d shells of Ba and Sr are projected on for the shares, and not for the counts.", "The d shells of Ba and Sr are wide enough to take in part of the neighbours' states, so their weight at the Fermi level can be too high.", "These states are calculated without spin–orbit coupling, which would split Ba 5p."], "values": {"filled_shells": {"Ba 5p": {"electrons_per_atom": 6.0, "centre_eV": -13.1, "lower_mark_eV": -13.4, "upper_mark_eV": -12.2}, "Pd 4d": {"electrons_per_atom": 9.4, "centre_eV": -2.74, "lower_mark_eV": -4.2, "upper_mark_eV": -1.2}, "As 4s": {"electrons_per_atom": 1.7, "centre_eV": -10.54, "lower_mark_eV": -11.1, "upper_mark_eV": -7.0}, "As 4p": {"electrons_per_atom": 4.2, "centre_eV": -2.35, "lower_mark_eV": -4.4, "upper_mark_eV": -0.2}}, "states_at_the_fermi_level_per_eV_per_atom": 0.65, "mean_states_per_eV_per_atom_in_ranges_from_the_fermi_level": {"−1.5 to 0 eV": 0.77, "−0.3 to 0 eV": 1.05, "0 to 0.3 eV": 0.32, "0 to 1.5 eV": 0.23}, "shares_at_the_fermi_level_percent": {"As 4p": 49, "Pd 4d": 30, "Sr 4d": 8, "Ba 5d": 7, "As 4s": 1, "the rest": 5}, "states_at_the_fermi_level_per_eV_per_atom_of_its_element": {"Ba 5d": 0.27, "Sr 4d": 0.3, "Pd 4d": 0.59, "As 4s": 0.021, "As 4p": 0.96}}, "structure": {"cell": {"a": 4.306, "c": 9.174}, "sites": [["Ba", "1a", 0, 0, 0], ["Sr", "1b", 0, 0, 0.5], ["Pd", "2d", "1/3", "2/3", 0.2615], ["As", "2d", "1/3", "2/3", 0.7404]], "relaxed_in": "r²SCAN+rVV10", "starting_structure": "a calculated one from the Alexandria database"}, "ground_state": {"method": "r²SCAN+rVV10", "program": "our DFT code", "energy_above_hull_meV_per_atom": 4, "magnetic_order": "none"}, "notes_on_the_results": {"notes": ["Within 1.5 eV of the Fermi level the density of states, per eV and atom and averaged over about 0.1 eV, is highest (1.07) at −0.15 eV. It stays above half of that from −1.13 to +0.03 eV. Within 1.5 eV of the Fermi level it is lowest (0.16) at +1.05 eV."]}, "run_times": {"this_property": ["Our DFT code, r²SCAN+rVV10 single point with density of states, 2 runs (6 atoms, 400 k-points, 2,268-point k-mesh for the density of states): 13 s each on 16 vCPUs (AMD EPYC).", "Of these, the runs added for the analysis of the shells (methods run: r²SCAN+rVV10) used 3.5 vCPU-minutes.", "Of these, the runs added for the analysis of the Fermi level (methods run: r²SCAN+rVV10) used 3.5 vCPU-minutes.", "A calculation may also rest on runs that weren't added for it."]}}